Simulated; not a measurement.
{"material": "amorphous Al₇₇Zr₂₃ oxide", "nominal_atomic_percent": {"Al": 29.45, "O": 61.76, "Zr": 8.8}, "how_its_cells_were_made": "The learned potential PET-MAD-S 1.6 cooled 6 melts of about 102 atoms (starting temperature 3500 to 3900 K) at 76 to 86 K/ps, with its pressure corrected to DFT's, to 45% of their starting temperature, and then to 300 K in a few ps. VASP, in r²SCAN+rVV10 without spin, then relaxed each glass's atoms and volume at 0 K. Springs kept the hot anions from pairing. So fast a quench leaves more disorder than a real glass has, and the composition may really crystallise or unmix.", "cell": "Number 5 of 6. One cell's values scatter about the glass's.", "atoms_in_the_cell": {"Al": 30, "O": 63, "Zr": 9}, "structure": {"method": "A learned potential's quench, last relaxed in r²SCAN+rVV10 by our DFT code.", "cubic_cell_side_angstrom": 10.531, "positions_angstrom": {"Al": [[7.13, 7.41, 3.03], [2.59, 4.93, 10.18], [9.87, 8.41, 2.02], [0.79, 10.09, 4.29], [0.42, 9.12, 7.54], [0.46, 0.78, 1.23], [6.82, 1.03, 6.73], [6.82, 6.14, 9.42], [7.96, 4.47, 0.79], [6.17, 0.47, 9.77], [6.56, 10.21, 4.1], [7.57, 3.74, 8.09], [8.93, 2.03, 9.71], [5.39, 8.12, 0.57], [5.81, 7.87, 5.87], [1.63, 3.9, 7.94], [1.98, 1.14, 6.58], [3.87, 7.36, 8.55], [2.81, 8.38, 5.77], [0.49, 3.65, 0.77], [3.99, 0.21, 4.8], [4.13, 9.93, 7.95], [8.14, 9.64, 0.48], [9.75, 0.82, 6.99], [9.47, 4.75, 3.32], [1.81, 5.92, 2.81], [9.64, 7.29, 9.71], [8.57, 6.3, 6.93], [7.82, 8.98, 7.97], [0.38, 7.29, 4.8]], "O": [[0.23, 0.71, 3.02], [0.99, 4.18, 9.58], [1.42, 4.46, 6.32], [1.64, 2.31, 1.45], [6.79, 10.39, 8.06], [6.92, 8.54, 4.46], [8.33, 1.1, 5.82], [3.06, 8.95, 8.93], [0.52, 8.03, 8.89], [7.6, 0.83, 3.23], [0.33, 0.96, 5.49], [3.19, 10.27, 6.48], [10.5, 7.37, 0.73], [6.11, 4.72, 8.67], [7.82, 5.88, 3.58], [6.36, 9.5, 0.22], [3.61, 3.39, 10.19], [5.51, 7.51, 2.26], [10.14, 2.08, 0.36], [4.53, 0.85, 8.9], [2.83, 4.73, 3.8], [0.23, 3.31, 3.57], [4.38, 8.63, 4.94], [6.93, 3.5, 1.74], [7.9, 0.75, 10.24], [8.12, 8.42, 1.97], [0.15, 6.04, 3.5], [9.21, 2.17, 8.0], [5.01, 8.5, 7.41], [4.58, 3.99, 6.32], [5.39, 7.17, 9.6], [2.24, 7.06, 4.57], [7.84, 4.71, 6.61], [3.14, 4.87, 8.27], [8.64, 6.16, 8.72], [10.45, 8.65, 3.66], [5.43, 1.41, 0.56], [6.44, 2.45, 7.63], [8.4, 8.55, 9.58], [5.44, 6.23, 5.27], [3.02, 7.08, 6.98], [2.52, 2.39, 7.71], [3.88, 8.97, 0.92], [8.16, 3.61, 9.77], [2.51, 9.88, 3.91], [7.31, 7.58, 6.98], [5.71, 0.4, 5.55], [8.43, 3.58, 4.23], [1.88, 10.51, 0.47], [2.22, 7.5, 2.04], [9.28, 9.62, 7.24], [2.87, 1.69, 4.99], [3.87, 2.16, 2.35], [7.39, 6.08, 0.51], [9.56, 4.46, 1.52], [2.89, 6.67, 9.98], [9.94, 6.8, 6.12], [1.06, 8.86, 5.88], [0.84, 0.31, 7.76], [9.86, 9.9, 1.01], [5.01, 10.45, 3.23], [1.8, 4.87, 1.34], [5.69, 3.06, 4.18]], "Zr": [[3.74, 8.53, 2.9], [3.14, 5.33, 5.87], [1.92, 8.39, 0.07], [4.53, 3.29, 8.18], [9.3, 1.82, 4.1], [6.6, 4.59, 4.89], [2.24, 2.86, 3.42], [3.4, 1.53, 0.46], [5.96, 2.05, 2.47]]}}, "density": {"method": "The volume that VASP's r²SCAN+rVV10 gave after the learned potential's quench.", "known_error": "It was 4% from the measured density (root mean square) in 45 oxide glasses and dense films.", "g_per_cm3": 3.75}, "thermal_conductivity": {"method": "Calculated by the harmonic theory of Allen and Feldman, in r²SCAN+rVV10 without spin, by our plane-wave PAW DFT code. That relaxed the cell's atoms again at its volume, to 0.003 eV/Å, and found its force constants by perturbation theory, at 500 eV and Γ. They were interpolated to 4×4×4 wavevectors, with the long-ranged forces of the Born charges. A mode's diffusivity sums its couplings to the others by the heat flux, and we gave that sum's delta function a Gaussian's standard deviation of 1.4 meV, which is four spacings of the lower half of the modes. The modes have Bose–Einstein statistics, and the structure is frozen at every temperature. Anharmonicity, the long free paths of sound waves, any electrons' heat and a film's interfaces are left out.", "known_error": "It usually reads low, and it failed its check on films. For about 55 bulk oxide glasses at room temperature, it gave a median 0.8 of the measured value, and 0.65 to 1.1 for eight in ten. About a quarter of those were measured as diffusivities, which we multiplied by our own heat capacities. For 19 oxide and nitride films the median was 0.8 too, but that range was 0.5 to 1.6, and it predicted the changes between one laboratory's films no better than assuming none. In–Zn and In–Ga–Zn oxides read 0.45 to 0.75, and no oxide of Hf or Zr could be checked. Other temperatures are nearly unchecked, and the cold values can be much lower still, as Si₃N₄'s was at 100 K.", "at_300_k_w_per_m_k": 1.18, "along_x_y_and_z_at_300_k_w_per_m_k": [1.17, 1.16, 1.22], "by_temperature_w_per_m_k": {"100 K": 0.481, "150 K": 0.733, "200 K": 0.928, "250 K": 1.07, "300 K": 1.18, "400 K": 1.32, "500 K": 1.4, "600 K": 1.45}}, "dielectric_response": {"method": "Perturbation theory in r²SCAN+rVV10 by our DFT code, on a shifted 2×2×2 mesh, with the ions' part from the harmonic modes at Γ. One soft mode can dominate that part in a cell.", "known_error": "These weren't themselves checked against measurements. In 356 oxide cells both constants were a median 2% above those of a method in VASP, whose static constant erred by about 25% against measured oxides. That one was 1.6 to 1.8 times too high for five of nine films with much La or Zr, and only 0.4 to 0.6 of the four highest measured constants, those of Nb₂O₅, SrTa₂O₆, LaLuO₃ and a bismuth borate.", "electronic_dielectric_constant": 3.26, "static_dielectric_constant": 11.2, "mean_born_charges_e": {"Al": 2.84, "O": -2.02, "Zr": 4.66}}, "run_times": ["r²SCAN+rVV10 relaxation, perturbation theory with a field and Allen–Feldman sums in our DFT code (102 atoms): 412 s on 16 vCPUs (AMD EPYC)."]}